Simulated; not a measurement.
{"material": "amorphous Al₅₈Si₂₉B₁₃ oxide", "family": "silicate glasses and oxynitrides", "design": {"base": "Al", "second": "B", "second_percent": 13, "third": "Si", "third_percent": 29, "fourth": null, "fourth_percent": 0, "nitrogen": 0}, "nominal_atomic_percent": {"Al": 21.93, "B": 4.91, "O": 62.19, "Si": 10.96}, "method": "One cell of this glass, which learned potentials quenched from the melt and DFT then relaxed. One cell's values scatter about the glass's. Springs kept the hot anions from pairing. So fast a quench leaves more disorder than a real glass has, and the composition may really crystallise or unmix. VASP then calculated the cells in r²SCAN+rVV10 at one k-point, without spin. A cell counts as relaxed if no force is over 0.15 eV/Å. A learned potential proposes how the ions follow a strain or a field, and directions in which it slides are pinned. That can leave one cell's modulus a fifth too high. The moduli are Voigt's averages, an upper bound. Neighbours are counted within 1.32 times the cation's usual distance to its three nearest anions, and their means are over the cations. The mean bond length averages each kind of bond's median. The formation energy is from the elements' crystals and molecules, whose runs had their own cutoff and k-meshes, with no correction. The electrons' responses are plain r²SCAN's. The spectrum is of independent electrons on a finer mesh, with the empty bands raised by HSE06's shift. Tauc's line is fitted where α is 30,000 to 200,000 per cm, and no gap is given where it ends well below the cells' lowest transitions. The index is at 633 nm, from ε∞ in a finite field, with that spectrum's dispersion.", "check_against_measurements": {"summary": "Against measurements on dense films and bulk glasses of oxides and oxynitrides, this method's mean error, and its root-mean-square error in a change, were: density 1% low and 5% (45 cases); Young's modulus 18% low and 21% (29 cases); index 1% high and 3% (34 cases); dielectric constant κ 3% low and 37% (76 cases); Tauc gap 13% low and 23% (31 cases, and 1 with no value). Over amorphous materials of all sorts, they were 1% high and 2% for 50 bond lengths, and 1% high and 13% for 53 coordination numbers. No formation energy or thermal conductivity was compared.", "properties": {"density": {"bar": "met", "least_change_taken_as_resolved": "12%"}, "Young's modulus": {"bar": "missed, with an error in a change of 21% (23% among films), against a bar of 11% and 64% for predicting no change", "least_change_taken_as_resolved": "26%"}, "refractive index": {"bar": "missed, with an error in a change of 4.1% among films, against a bar of 3.5% and 19% for predicting no change", "least_change_taken_as_resolved": "7%"}, "dielectric constant κ": {"bar": "missed, with an error in a change of 37% (45% among films), against a bar of 15% and 90% for predicting no change", "least_change_taken_as_resolved": "57%"}, "Tauc gap": {"bar": "missed, with an error in a change of 23%, against a bar of 9% and 39% for predicting no change", "least_change_taken_as_resolved": "26%"}, "mean bond length": {"bar": "missed, with an error in a change of 2.7% among films, against a bar of 2% and 22% for predicting no change", "least_change_taken_as_resolved": "4%"}, "mean coordination number": {"bar": "missed, with an error in a change of 13% (15% among films), against a bar of 10% and 69% for predicting no change", "least_change_taken_as_resolved": "17%"}}}, "atoms_in_the_cell": {"Al": 23, "B": 5, "O": 64, "Si": 11}, "density_g_per_cm3": 2.685, "youngs_modulus_gpa": 100.649, "mean_coordination": 4.231, "mean_bond_length_angstrom": 1.718, "formation_energy_ev_per_atom": -3.012, "bulk_modulus_gpa": 71.675, "shear_modulus_gpa": 39.752, "failures": [], "structure_from_the_learned_potential": {"cubic_cell_side_angstrom": 10.774, "positions_angstrom": {"Al": [[8.261, 0.482, 2.675], [7.769, 5.631, 6.534], [0.352, 1.954, 9.02], [5.238, 0.979, 1.601], [10.182, 4.081, 7.052], [2.98, 1.955, 3.956], [1.301, 7.601, 8.797], [4.289, 3.715, 0.229], [2.174, 2.05, 0.911], [7.372, 2.509, 6.735], [3.262, 5.792, 8.462], [3.556, 7.372, 4.08], [6.037, 10.149, 9.526], [10.33, 5.765, 4.535], [2.394, 4.975, 5.421], [0.926, 10.505, 10.109], [8.826, 0.088, 8.015], [3.59, 8.827, 9.706], [0.523, 0.745, 2.94], [5.903, 4.361, 8.745], [4.118, 3.293, 6.634], [1.692, 5.337, 0.096], [9.863, 8.093, 6.526]], "B": [[2.981, 7.61, 1.625], [8.549, 5.442, 9.005], [10.46, 4.989, 1.917], [1.326, 8.934, 3.485], [1.182, 7.677, 5.658]], "O": [[10.651, 7.432, 5.024], [2.166, 7.997, 2.96], [4.591, 1.691, 3.271], [6.529, 6.451, 5.596], [5.789, 3.594, 7.161], [3.361, 8.676, 0.734], [1.754, 2.104, 2.694], [5.184, 10.084, 1.909], [6.011, 3.32, 10.191], [4.7, 4.444, 1.727], [3.794, 1.914, 7.586], [8.315, 2.374, 0.207], [7.45, 10.03, 8.591], [3.874, 5.575, 4.083], [10.225, 0.364, 9.169], [3.078, 3.247, 5.14], [1.499, 9.025, 4.988], [4.311, 7.51, 2.35], [6.268, 0.775, 10.668], [2.729, 10.314, 6.957], [10.56, 7.676, 9.77], [8.845, 6.886, 7.039], [8.446, 6.081, 10.202], [4.384, 4.896, 9.469], [1.314, 0.483, 0.848], [5.827, 3.791, 4.036], [0.485, 4.789, 5.712], [2.217, 6.777, 5.329], [7.488, 1.973, 8.522], [8.463, 3.924, 6.448], [0.821, 7.866, 7.081], [9.764, 1.358, 2.098], [6.842, 1.587, 2.594], [6.369, 5.994, 3.03], [7.292, 5.324, 8.341], [0.535, 9.764, 2.87], [3.988, 1.927, 0.706], [5.334, 8.734, 10.289], [1.645, 5.811, 9.178], [3.304, 4.865, 6.977], [2.482, 6.49, 1.044], [4.254, 10.452, 8.985], [9.618, 9.845, 6.555], [3.311, 7.523, 8.535], [8.613, 5.623, 4.52], [7.911, 7.982, 3.622], [6.61, 7.934, 1.362], [1.916, 1.014, 9.128], [1.805, 9.175, 9.496], [8.265, 9.895, 1.676], [9.662, 3.894, 1.894], [6.449, 1.757, 5.381], [0.327, 2.758, 7.575], [10.763, 0.952, 4.67], [4.034, 8.786, 5.034], [9.253, 7.51, 1.409], [0.135, 2.603, 10.682], [2.75, 0.357, 4.491], [9.674, 4.865, 8.577], [8.79, 1.268, 6.615], [2.431, 3.749, 0.262], [8.398, 10.774, 4.305], [0.262, 5.496, 2.984], [10.747, 5.558, 0.629]], "Si": [[9.693, 2.567, 0.973], [9.733, 6.827, 0.044], [7.05, 2.071, 10.058], [7.317, 6.574, 4.187], [9.476, 0.355, 5.411], [3.17, 0.575, 8.123], [6.013, 2.203, 3.922], [5.121, 8.615, 1.256], [5.13, 4.981, 3.15], [2.926, 9.869, 5.419], [7.993, 8.363, 2.022]]}}, "structure_relaxed_by_dft": {"cubic_cell_side_angstrom": 10.748, "positions_angstrom": {"Al": [[8.238, 0.48, 2.668], [7.732, 5.615, 6.54], [0.357, 1.966, 9.006], [5.221, 0.976, 1.59], [10.158, 4.079, 7.042], [2.959, 1.951, 3.938], [1.299, 7.595, 8.778], [4.27, 3.689, 0.215], [2.157, 2.045, 0.898], [7.358, 2.506, 6.709], [3.248, 5.785, 8.435], [3.56, 7.346, 4.074], [6.024, 10.11, 9.492], [10.316, 5.747, 4.52], [2.385, 4.958, 5.404], [0.899, 10.478, 10.103], [8.799, 0.112, 7.985], [3.577, 8.815, 9.686], [0.529, 0.718, 2.865], [5.879, 4.363, 8.728], [4.116, 3.291, 6.609], [1.691, 5.322, 0.086], [9.834, 8.083, 6.502]], "B": [[2.965, 7.593, 1.625], [8.527, 5.441, 9.001], [10.454, 4.967, 1.929], [1.307, 8.9, 3.479], [1.182, 7.658, 5.646]], "O": [[10.62, 7.419, 5.003], [2.163, 7.969, 2.956], [4.572, 1.698, 3.247], [6.508, 6.414, 5.573], [5.785, 3.598, 7.142], [3.343, 8.668, 0.737], [1.743, 2.107, 2.677], [5.183, 10.056, 1.916], [5.978, 3.293, 10.149], [4.689, 4.405, 1.716], [3.789, 1.924, 7.576], [8.286, 2.397, 0.194], [7.43, 10.002, 8.547], [3.865, 5.553, 4.064], [10.193, 0.38, 9.15], [3.068, 3.239, 5.124], [1.496, 9.008, 4.981], [4.31, 7.492, 2.35], [6.259, 0.758, 10.641], [2.71, 10.301, 6.949], [10.545, 7.678, 9.779], [8.827, 6.863, 7.017], [8.428, 6.092, 10.196], [4.36, 4.891, 9.455], [1.277, 0.472, 0.884], [5.822, 3.779, 4.034], [0.486, 4.787, 5.716], [2.214, 6.754, 5.313], [7.48, 1.951, 8.485], [8.443, 3.927, 6.431], [0.811, 7.844, 7.068], [9.725, 1.357, 2.086], [6.826, 1.587, 2.578], [6.36, 5.97, 3.002], [7.266, 5.327, 8.34], [0.495, 9.705, 2.86], [3.965, 1.899, 0.686], [5.32, 8.701, 10.262], [1.629, 5.8, 9.145], [3.299, 4.856, 6.957], [2.478, 6.47, 1.035], [4.248, 10.434, 8.974], [9.606, 9.831, 6.535], [3.295, 7.513, 8.517], [8.605, 5.61, 4.465], [7.861, 7.984, 3.63], [6.606, 7.901, 1.343], [1.916, 1.022, 9.14], [1.799, 9.172, 9.472], [8.248, 9.871, 1.658], [9.622, 3.898, 1.898], [6.419, 1.742, 5.378], [0.344, 2.762, 7.556], [0.014, 0.939, 4.62], [4.033, 8.752, 5.039], [9.245, 7.475, 1.456], [0.141, 2.6, 10.671], [2.769, 0.349, 4.471], [9.647, 4.847, 8.571], [8.789, 1.286, 6.58], [2.421, 3.736, 0.25], [8.375, 0.002, 4.296], [0.318, 5.439, 2.995], [10.732, 5.545, 0.638]], "Si": [[9.657, 2.571, 0.976], [9.724, 6.816, 0.077], [7.032, 2.055, 10.021], [7.3, 6.548, 4.166], [9.477, 0.36, 5.383], [3.16, 0.585, 8.118], [5.995, 2.189, 3.913], [5.114, 8.588, 1.256], [5.121, 4.955, 3.133], [2.927, 9.845, 5.414], [7.973, 8.343, 2.029]]}}, "run_times": ["melt and quench on the learned potential PET-MAD-S 1.6 (with VASP's single points, to correct its pressure), 6 runs (98 to 103 atoms): 5,914 to 6,468 s each on 4 vCPUs (AMD EPYC).", "r²SCAN+rVV10 relaxation in VASP, 6 runs (98 to 103 atoms): 187 to 350 s each on 16 vCPUs (AMD EPYC, Intel Xeon).", "r²SCAN response to a field in VASP, 4 runs (98 to 103 atoms): 509 to 1,996 s each on 16 vCPUs (AMD EPYC, Intel Xeon).", "r²SCAN response to a field in VASP (again, by damped steps, as the Born charges had missed their sum rule) (98 atoms): 1,725 s on 16 vCPUs (AMD EPYC).", "r²SCAN+rVV10 force constants in VASP, 4 runs (98 to 103 atoms): 390 to 601 s each on 16 vCPUs (AMD EPYC, Intel Xeon).", "r²SCAN+rVV10 elastic constants in VASP, 5 runs (98 to 103 atoms): 752 to 2,762 s each on 16 vCPUs (AMD EPYC, Intel Xeon).", "HSE06 levels in VASP, 4 runs (98 to 103 atoms): 95 to 127 s each on 16 vCPUs (AMD EPYC, Intel Xeon).", "r²SCAN optical spectrum in VASP, 4 runs (98 to 103 atoms): 348 to 557 s each on 16 vCPUs (AMD EPYC, Intel Xeon).", "r²SCAN+rVV10 elastic constants in VASP, with no result: 677 s on 16 vCPUs (AMD EPYC)."]}